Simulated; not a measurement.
{"formula": "Zr8Ta", "space_group": "I4/mmm", "property": "optical response and colour of a metal", "method": {"name": "r²SCAN", "program": "dft", "known_error": "In our tests on 21 metals, its reflectance near 633 nm missed the measured one by 4 percentage points in the median, but by 19 to 28 in copper, TiN and AuAl₂, and in an earlier test by 38 in VN."}, "notes": ["The spectrum is that of independent particles, without local fields or spin–orbit coupling. The free electrons' damping isn't calculated, but taken as 0.1 eV. The transitions between bands are smeared by 0.1 eV, and their lifetimes, which would smooth peaks and dips, are left out.", "A reflectance is a flat surface's at normal incidence, and the colour is that of its mirror reflection in daylight. They and ε are means over polarisations. The film is free-standing and has that mean ε, and the sunlight is AM1.5G. The sphere is far smaller than the wavelength, and a value for a range is a mean over photon energy.", "The lowest plasmon is taken as the first energy at which ε₁ rises through zero with an ε₂ under 2, or under 5 if that zero is sharp. The strongest peak of energy loss can lie far higher. Over 8 eV ε₁ often grazes zero, so the plasmon can be many eV wide, and another zero could have counted. Its energy hasn't been tested against measurement."], "values": {"unscreened_plasma_energy_of_free_electrons_eV": 5.17, "least_unscreened_plasma_energy_over_polarisations_eV": 5.1, "polarisation_of_plasmon_and_onset": "none, as they are those of the mean ε", "lowest_plasmon_eV": 8.23, "interband_onset_eV": null, "reflectance_percent": {"450 nm": 52, "550 nm": 53, "633 nm": 59, "650 nm": 61}, "permittivity_at_633_nm": {"ε1": -6.0, "ε2": 18}, "interband_ε2": {"0.5 eV": 44, "0.75 eV": 35, "1 eV": 25, "1.25 eV": 26, "1.5 eV": 28, "2 eV": 17, "3 eV": 16, "5 eV": 8.0}, "plasmonic_quality_−ε1/ε2_at_633_nm": 0.34, "colour_CIELAB": {"L*": 79, "a*": 3, "b*": 2, "C*": 3}, "sunlight_absorbed_by_an_opaque_piece_percent": 36, "daylight_through_a_10_nm_film_percent": 25, "width_of_hyperbolic_range_eV": 0.0, "absorption_of_a_small_sphere_in_water_um2_per_um3": {"400 to 700 nm": 16, "700 to 1350 nm": 4.8}, "mean_interband_ε2_from_800_to_2500_nm": 30}, "structure": {"cell": {"a": 9.554, "c": 4.476}, "sites": [["Zr", "8h", 0.3381, 0.3381, 0], ["Zr", "8i", 0.3301, 0, 0], ["Ta", "2a", 0, 0, 0]], "relaxed_in": "r²SCAN", "starting_structure": "a calculated one from the Alexandria database"}, "ground_state": {"method": "r²SCAN", "program": "dft", "energy_above_hull_meV_per_atom": 124, "magnetic_order": "none"}, "notes_on_the_results": {"notes": ["The free electrons' plasma energy is 5.17 eV (5.1 across c and 5.3 along c). With the transitions between bands, the lowest plasmon lies at 8.23 eV, where the mean ε₁ rises through zero and ε₂, with the free electrons' part, is 1.9.", "The mean ε₂ of the transitions between bands is already over 1 at 0.3 eV, the lowest energy that is looked at, so no onset is given. A clear window, in which it stays under 1 just above the plasmon, is looked for only where the plasmon lies under 5 eV.", "The absorption of a small sphere of it in water has no strong, clear peak between 0.5 and 5 eV, but rises to 57 μm² per μm³ by 5 eV. The sphere's plasmon needs ε₁ near −3.5 and a small ε₂."]}, "run_times": {"this_property": ["r²SCAN single point with independent-particle optics (9 atoms, 320 k-points, 80-point k-mesh for the optics, 161 bands, k·p interpolation between the k-points): 53 s on 4 vCPUs (AMD EPYC)."]}}